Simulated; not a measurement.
{"formula": "La2PH2I", "space_group": "P-3m1", "property": "relaxed structure and formation energy", "method": {"name": "r²SCAN", "program": "dft", "known_error": "On compounds other than oxides and halides in our tests, it missed measured formation enthalpies by 0.06 eV per atom and volumes by 1.6% on average. Its competing phases and elements may have used any of our builds. Put on one zero, their energies agreed within 0.13 meV per atom in nine of ten, but about one magnetic run in fifty ended in another state."}, "notes": ["A learned potential took the relaxation's first steps, and DFT finished it. No distortion of lower symmetry was looked for, except any that an order of spins or orbitals brings, so the crystal may be unstable against one.", "The values with spin–orbit coupling rest on a further run, with no atom moved. All the others leave it out.", "The hull is built from a list of measured and predicted phases of these elements, in the same method. Most of those were relaxed by a learned potential and then loosely by DFT, which in a few left the potential's cell as it was.", "The formation energy leaves out zero-point energy, which matters with so much hydrogen.", "Our list of phases has no other structure of this formula, so none was compared.", "The gap in r²SCAN is typically 20 to 30% too narrow, by our tests."], "structure": {"cell": {"a": 4.159, "c": 8.663}, "sites": [["La", "2d", "1/3", "2/3", 0.2056], ["P", "1a", 0, 0, 0], ["H", "2d", "1/3", "2/3", 0.7621], ["I", "1b", 0, 0, 0.5]], "relaxed_in": "r²SCAN", "before_relaxation": {"source": "a calculated one from the Alexandria database", "space_group": "P-3m1", "cell": {"a": 4.149, "c": 8.603}, "sites": [["La", "2d", "1/3", "2/3", 0.2059], ["P", "1a", 0, 0, 0], ["H", "2d", "1/3", "2/3", 0.7623], ["I", "1b", 0, 0, 0.5]]}}, "values": {"formation_energy_eV_per_atom": -1.355, "energy_above_hull_meV_per_atom": 2, "cohesive_energy_eV_per_atom": 4.22, "band_gap_eV": 1.6, "gap_is_direct": false, "least_direct_gap_eV": 1.82, "density_g_per_cm3": 5.6, "volume_Å3_per_atom": 21.63, "magnetic_order": "none", "formation_energy_with_spin_orbit_eV_per_atom": -1.351, "band_gap_with_spin_orbit_eV": 1.6, "least_direct_gap_with_spin_orbit_eV": 1.82, "dimensions_of_bonding": 3, "is_polar": false, "nearest_neighbours_Å": {"La–H": 2.42, "La–P": 2.99, "H–I": 3.3}, "neighbours": {"La": "3 H at 2.42 Å, 3 P at 2.99 Å and 3 I at 3.50 Å", "P": "6 La at 2.99 Å", "H": "3 La at 2.42 Å", "I": "6 H at 3.30 Å and 6 La at 3.50 Å"}, "lowest_mixture_of_other_formulas": [{"formula": "La2PH3", "space_group": "P-3m1", "share_of_atoms": 0.5, "formation_energy_eV_per_atom": -1.099, "structure_is_by_analogy": true}, {"formula": "LaHI2", "space_group": "P6_3/mmc", "share_of_atoms": 0.333, "formation_energy_eV_per_atom": -1.512, "structure_is_by_analogy": true}, {"formula": "LaP", "space_group": "Fm-3m", "share_of_atoms": 0.167, "formation_energy_eV_per_atom": -1.823, "structure_is_from": "the Materials Project"}], "energy_above_that_mixture_meV_per_atom": 2}, "notes_on_the_results": {"notes": ["Through its 3 P, 3 H and 3 I, La shares faces with 6 La, edges with 6 La, and corners with 6 La.", "The formation energy is relative to double hcp La, black P (measured enthalpies usually start from red P or else from white P, which lies higher), H₂ molecules and solid I₂.", "The relaxed crystal is itself among the listed phases, one from Alexandria.", "No moments survive from a start with parallel spins.", "The band gap is indirect, from Γ to M. The least direct gap lies at Γ."]}, "run_times": {"relaxation_and_ground_state": ["The learned potential PET-MAD, first guess at the structure, which DFT may not use (6 atoms): 22 s on 4 vCPUs (AMD EPYC).", "r²SCAN single point, 3 runs (6 atoms): from 5 s (75 k-points) to 9 s (375 k-points) on 4 vCPUs (Intel Xeon), summing to 21 s.", "r²SCAN relaxation (6 atoms, 72 k-points, 6 steps): 11 s on 4 vCPUs (Intel Xeon).", "r²SCAN single point with band energies, 2 runs (6 atoms, 72 k-points): 6 s (bands at 12 k-points) and 9 s (bands at 81 k-points) on 4 vCPUs (Intel Xeon).", "r²SCAN+SOC single point with band energies (6 atoms, 75 k-points, bands at 8 k-points): 9 s on 4 vCPUs (Intel Xeon).", "Together these used 5.2 vCPU-minutes."]}}